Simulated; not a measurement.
{"formula": "K2Fe2NpO6", "space_group": "Cm", "property": "magnetic ground state among collinear orders", "method": {"name": "r²SCAN+U (U = 2.5 eV on Fe and 1 eV on Np)", "program": "dft", "known_error": "On oxides and halides with a U in our tests, it told rightly whether a magnet has a net moment or is an antiferromagnet in 158 of 184, missed measured ordered moments by 0.3 μB on average, and gave an order to 10 of 11 that really have none."}, "notes": ["The moments are spins alone, and a site's is that within a sphere whose radius is about 0.4 of its atom's shortest bond.", "A label such as O2 counts that element's sites, in the structure's order.", "The values with spin–orbit coupling rest on a further run, with no atom moved and the spins started along c. All the others leave it out. A small change in an actinide's spin doesn't show that the coupling matters little.", "The moments on neptunium are the spins alone, without the orbital moment, which opposes the spin and is usually as large or larger. The real moments on neptunium, and their order, may be quite different, or they may vanish.", "In our tests on oxides, the gap in r²SCAN with a U missed measured ones by 0.5 eV on average, and was about as often too wide as too narrow.", "With spin–orbit coupling a gap in r²SCAN+U is usually too narrow, so it needn't be nearer the real one than the gap without."], "caution": "Some of these results are doubtful; see the notes after them.", "structure": {"cell": {"a": 5.601, "b": 9.445, "c": 6.618, "beta": 109.31}, "sites": [["K", "4b", 0, 0.1774, 0], ["Fe", "4b", 0.0087, 0.3375, 0.4954], ["Np", "2a", 0.9956, 0, 0.4994], ["O", "2a", 0.2681, 0, 0.3341], ["O", "2a", 0.7515, 0, 0.6803], ["O", "4b", 0.2095, 0.1668, 0.6721], ["O", "4b", 0.2778, 0.34, 0.3171]], "relaxed_in": "r²SCAN+U (U = 2.5 eV on Fe and 1 eV on Np)", "starting_structure": "a calculated one from the Alexandria database"}, "values": {"magnetic_order": "antiferromagnetic", "kind_of_order_is_decided_in_this_method": true, "net_moment_μB_per_formula_unit": 0.0, "site_moments_μB": {"Fe": [3.46, -3.46], "Np": [1.15, -1.15], "O2": [0.14, -0.14], "O1": [0.05, -0.05], "O4": [0.13, -0.13, 0.06, -0.06], "O3": [0.07, -0.07, 0.03, -0.03]}, "with_spin_orbit": {"sizes_of_spin_moments_μB": {"Fe": 3.46, "Np": 1.05}}, "without_it_on_the_same_k_points": {"sizes_of_spin_moments_μB": {"Fe": 3.46, "Np": 1.15}}, "list_of_orders": [{"order": "spins opposed in none of the Fe–Fe pairs at 3.15 Å, all of the Fe–Np pairs at 3.19 Å, all at 3.21 Å and half at 6.44 Å", "energy_meV_per_magnetic_atom": -11.0}, {"order": "Fe opposed to Np (spins opposed in none of the Fe–Fe pairs at 3.15 Å, all of the Fe–Np pairs at 3.19 Å, all at 3.21 Å and all at 6.44 Å)", "energy_meV_per_magnetic_atom": -10.9}, {"order": "spins opposed in none of the Fe–Fe pairs at 3.15 Å, none of the Fe–Np pairs at 3.19 Å, all at 3.21 Å and half at 6.44 Å", "energy_meV_per_magnetic_atom": -10.4}, {"order": "the ground state's order (spins opposed in none of the Fe–Fe pairs at 3.15 Å, half of the Fe–Np pairs at 3.19 Å, half at 3.21 Å and half at 6.44 Å)", "energy_meV_per_magnetic_atom": -5.9}, {"order": "spins opposed in all of the Fe–Fe pairs at 3.15 Å, none of the Fe–Np pairs at 3.19 Å, half at 3.21 Å and 3/4 at 6.44 Å", "energy_meV_per_magnetic_atom": -4.2}, {"order": "parallel spins", "energy_meV_per_magnetic_atom": 0}]}, "ground_state": {"method": "r²SCAN+U", "program": "dft", "energy_above_hull_meV_per_atom": 164}, "notes_on_the_results": {"notes": ["By their coarse meshes of k-points, the list's energies can be several meV off.", "The crystal's relaxation began in space group C2/m with 11 atoms in the primitive cell, and didn't keep that symmetry.", "Spins are parallel out to 3.07 Å, and opposed in all of the Fe–Np pairs at 3.12 Å and in half at 3.19 Å. The spins form (110) layers 1.6 Å apart, three up and three down.", "This is the lowest state found from 19 collinear starts. The list's distances and energies, per Fe or Np atom, are from rougher runs with fewer k-points, on the structure to which parallel spins first relaxed. With the two compared states relaxed and with the full k-points, this state lies 16.2 meV per Fe or Np atom below parallel spins. The order that is lowest in the list ends 11.5 meV per Fe or Np atom above this one. It seems to lack the change of structure that this one has. So that difference may be no coupling of the spins, and the pattern of the opposed spins is in doubt. The list leaves out further states, from −10.4 up.", "This order ends lower than in the list, after a relaxation that shifts atoms by up to 0.08 Å.", "Parallel spins gain 6.9 meV per Fe or Np atom by a distortion that changes the crystal's symmetry, to which an opposed order led, and the comparison allows for that. Much of that gain may come from another filling of the f orbitals, and not from the atoms' moves.", "The electrons with a U may settle in several states, and this is the lowest that a search found in this cell. The orbitals with a U have less symmetry than the starting structure, and the atoms were free to follow. An order of f orbitals can distort a crystal far more here than it really does."]}}